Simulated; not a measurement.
{"formula": "Y4InTe2Se", "space_group": "P2/m", "property": "orbital make-up of the electronic states", "method": {"name": "r²SCAN+rVV10, with Löwdin's projections of the states", "program": "our DFT code", "known_error": "In our tests on 61 crystals, our DFT code and VASP agreed within 0.05 eV on a centre and 1 point on a share nine times in ten, but another choice of orbitals often changes a share by 10 to 60% of itself, and typically moves a centre by 0.1 eV, or by 0.3 for an early metal's d and 0.7 for a metal's p."}, "notes": ["Our DFT code projects the states on free atoms' orbitals, made orthogonal by Löwdin's method, and our own script averages over energy, so counts and shares are approximate.", "A shell's centre is the mean energy of the middle 80% of its filled states, over all its element's atoms, and its marks are the means around their 10% and 90% points. Its count includes its share of the bonds, so a formally empty shell has one too.", "Energies are from the Fermi level, and states are counted down to −17 eV. A shell may have gaps between its marks, so its centre is a mean and needn't be a level. Weight in a distant band can pull a mark far out, and the centre too.", "Densities of states are of both spins, and are converged to about 5%, except beside narrow peaks and in dips. Those at the Fermi level are averaged over about 0.1 eV, so beside a steep edge they take in its tail.", "The rest of the states lies in shells that aren't named, such as most elements' outer s, or in no orbital, as between the atoms. Most metals' empty p shells aren't projected on, so their neighbours' counts and shares take in part of that weight.", "The d shell of Y is wide enough to take in part of the neighbours' states, so its weight in the filled states and at the Fermi level can be too high.", "These states are calculated without spin–orbit coupling, which would split In 5p, Se 4p and Te 5p."], "values": {"filled_shells": {"Y 4d": {"electrons_per_atom": 2.1, "centre_eV": -2.93, "lower_mark_eV": null, "upper_mark_eV": -0.5}, "In 5s": {"electrons_per_atom": 1.2, "centre_eV": -5.68, "lower_mark_eV": -6.6, "upper_mark_eV": -4.2}, "In 5p": {"electrons_per_atom": 2.6, "centre_eV": -1.36, "lower_mark_eV": -4.0, "upper_mark_eV": -0.6}, "Te 5s": {"electrons_per_atom": 1.6, "centre_eV": -12.59, "lower_mark_eV": -12.9, "upper_mark_eV": -12.1}, "Te 5p": {"electrons_per_atom": 4.5, "centre_eV": -4.22, "lower_mark_eV": -5.5, "upper_mark_eV": -3.2}, "Se 4p": {"electrons_per_atom": 4.6, "centre_eV": -4.87, "lower_mark_eV": -5.8, "upper_mark_eV": -3.9}}, "states_at_the_fermi_level_per_eV_per_atom": 0.42, "mean_states_per_eV_per_atom_in_ranges_from_the_fermi_level": {"−1.5 to 0 eV": 0.49, "−0.3 to 0 eV": 0.33, "0 to 0.3 eV": 0.41, "0 to 1.5 eV": 0.58}, "shares_at_the_fermi_level_percent": {"Y 4d": 76, "In 5p": 12, "Te 5p": 5, "Se 4p": 1, "the rest": 6}, "states_at_the_fermi_level_per_eV_per_atom_of_its_element": {"Y 4d": 0.64, "In 5s": 0.004, "In 5p": 0.39, "Te 5s": 0.004, "Te 5p": 0.082, "Se 4p": 0.048}}, "structure": {"cell": {"a": 7.429, "b": 4.242, "c": 7.513, "beta": 108.98}, "sites": [["Y", "2m", 0.2574, 0, 0.7719], ["Y", "2n", 0.2464, 0.5, 0.2355], ["In", "1a", 0, 0, 0], ["Te", "1f", 0, 0.5, 0.5], ["Te", "1g", 0.5, 0, 0.5], ["Se", "1e", 0.5, 0.5, 0]], "relaxed_in": "r²SCAN+rVV10", "starting_structure": "a calculated one from the Alexandria database"}, "ground_state": {"method": "r²SCAN+rVV10", "program": "our DFT code", "energy_above_hull_meV_per_atom": 46, "magnetic_order": "none"}, "notes_on_the_results": {"notes": ["Part of Y 4d lies far down, among the s bands, which pull its lower mark down to −8.2 eV, so that isn't given as a value.", "Within 1.5 eV of the Fermi level the density of states, per eV and atom and averaged over about 0.1 eV, is highest (1.00) at the upper end of that range. Within 1.5 eV of the Fermi level it is lowest (0.24) at −0.35 eV."]}, "run_times": {"this_property": ["Our DFT code, r²SCAN+rVV10 single point with density of states (8 atoms, 225 k-points, 1,600-point k-mesh for the density of states): 38 s on 16 vCPUs (AMD EPYC)."]}}